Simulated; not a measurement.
{"formula": "Y2Hf2O5Se2", "space_group": "I4/mmm", "property": "point defect", "of": {"defect": "Hf on Y's site"}, "method": {"name": "HSE06 supercell at one k-point, with the atoms held where r²SCAN left them after a search in PBEsol, and corrected for its size", "program": "VASP 6.6.1, with our DFT code for the band gap and the permittivities, and pydefect 0.10.1 for the correction"}, "notes": ["Charges from +1 to −1 were calculated, in a supercell of 99 atoms whose images lie 11.8 Å apart. There, at one mean-value k-point, away from Γ, VASP relaxed eleven defect structures with PBEsol, and then, with r²SCAN, the best at each charge that the defect held. A relaxation stops, often at its first step in the second functional, once it is predicted to gain under 4 meV more in the first or 8 meV in the second, and that gain is counted. One that runs out of steps may have up to 50 meV left. The size correction (after Kumagai and Oba) uses a static permittivity of 13.2 to 16.7 by axis.", "Where Hf has a partly filled d or f shell, its levels are less sure, since its structures and spins come from semilocal functionals, and a hybrid too can misplace such a shell.", "Only the nearest neighbours are listed, so longer bonds may be left out.", "The remaining notes are on the crystal's structure and ground state.", "The gap in r²SCAN is typically 20 to 30% too narrow, by our tests.", "With spin–orbit coupling a gap in r²SCAN is usually too narrow, so it needn't be nearer the real one than the gap without."], "caution": "Some of these results are doubtful; see the notes after them.", "values": {"host_band_gap_eV": 3.1, "stable_charges": [1, 0], "further_charges_may_be_stable": true, "transition_levels": [{"charges": "+1/0", "above_valence_band_eV": 2.66, "below_conduction_band_eV": 0.44}]}, "structure": {"cell": {"a": 3.944, "c": 24.362}, "sites": [["Y", "4e", 0, 0, 0.3343], ["Hf", "4e", 0, 0, 0.0796], ["O", "2a", 0, 0, 0], ["O", "8g", 0, 0.5, 0.1031], ["Se", "4e", 0, 0, 0.2065]], "relaxed_in": "r²SCAN", "starting_structure": "a calculated one, made by putting other elements into a structure from the Materials Project or the Crystallography Open Database and relaxing it with the learned potential PET-OMat"}, "ground_state": {"method": "r²SCAN", "program": "our DFT code", "energy_above_hull_meV_per_atom": 35, "magnetic_order": "none"}, "notes_on_the_results": {"notes": ["VASP then ran HSE06 on four of the defect's structures and on the perfect cell, with the atoms held. Those are the states that were stable in r²SCAN or might become so, with any other spin that lay lowest in PBEsol but that neither of the two could hold, and the hybrid hasn't tested any other charge. The valence-band top is the perfect cell's highest level, moved by r²SCAN's step from its k-point to the true top, and the gap of 3.1 eV is HSE06's by our DFT code. These values leave out spin–orbit coupling, which narrows the ground state's gap by 0.14 eV.", "As the Fermi level rises through the gap, the defect's charge goes from +1 to 0. (+1/0) lies 2.66 eV above the valence-band top and 0.44 eV below the conduction-band bottom. No negative state was found to be stable in the gap (but no starting structure put a second electron into the first one's distortion).", "Counting from the valence-band top, the study from r²SCAN's energies, in the same gap, has (+1/0) at 2.49 eV. That study's energy at a charge of 0 isn't plain r²SCAN's, whose self-interaction tends to spread a carrier. The trapped electron's energy is taken from its orbital, as calculated in the same structure without that carrier.", "At a charge of +1, it has 4 O at 2.28 Å and 5 Se at 2.90 to 3.25 Å, where Y had 4 O at 2.49 Å and 5 Se at 2.96 to 3.12 Å. At a charge of 0, with one unpaired electron and 83% of the atoms' spin on one Hf, it has 3 O at 2.25 to 2.44 Å and 5 Se at 2.78 to 2.98 Å, where Y had 4 O at 2.49 Å and 5 Se at 2.96 to 3.12 Å (of which 1 O is now 3.26 Å away), and lies 0.3 Å off the site.", "With self-interaction taken out, the study in r²SCAN traps an electron 0.61 eV from the conduction-band bottom, at a charge of 0. Methods can differ by half an eV or more on such a carrier, even on one structure.", "HSE06 often makes so wide a gap too narrow, by a few tenths of an eV or, in the widest, by over 2 eV, so levels may lie further from one edge or both than is given, and one just inside the true gap may be missed."], "on_the_method": {"known_error": "This sort of defect wasn't checked systematically, but donors' levels deeper than 0.1 eV were 0.3 eV from measured ones on average, and anion vacancies' 0.5 eV."}}, "run_times": {"this_property": ["Our DFT code, HSE06 single point (11 atoms, 49 k-points): 27 s on 16 vCPUs (AMD EPYC).", "Our DFT code, r²SCAN single point with band energies (11 atoms, 144 k-points, bands at 4 k-points): 10 s on 4 vCPUs (AMD EPYC).", "Our DFT code, r²SCAN DFPT Γ-point phonons, permittivity and Born charges with their ground state (11 atoms, 100 k-points, further k-points of its own for the field's response): 35 s on 16 vCPUs (AMD EPYC).", "pydefect, finite-size charge corrections, 16 runs: 2 to 5 s each on 4 vCPUs (AMD EPYC), summing to 41 s.", "Its runs, timed or not, include those on the perfect crystal, and the semilocal search for the defect's structures."]}}